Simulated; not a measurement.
{"formula": "ZrTaCo2", "space_group": "P2_1/m", "property": "magnetic ordering temperature, exchange couplings and magnons", "method": {"name": "r²SCAN linear response, with a classical Monte Carlo", "program": "The DFT code and UppASD 6.0.2"}, "notes": ["The spins are turned slightly, with all the electrons free to relax, and the energy is mapped on E = −Σ J e·e over pairs of unit vectors, so a positive J favours parallel spins.", "The Curie–Weiss temperature is much rougher than an ordering temperature, and can have the wrong sign where couplings compete.", "A coupling's neighbours are the number of such pairs that an atom of its first site has, on average.", "An element's sites are numbered as they come in the structure.", "The values leave out spin–orbit coupling.", "The remaining notes are on the crystal's structure and ground state.", "r²SCAN puts the magnetic metals Cr, Fe and Co too low in energy beside many of their compounds, so one that has been made can seem unstable, most of all where that element is among its competing phases.", "r²SCAN can give a metal moments that are too large, or that the real one lacks, and can choose the wrong order."], "caution": "Some of these results are doubtful; see the notes after them.", "values": {"neel_temperature_K": 277, "mean_field_temperature_K": 379, "curie_weiss_temperature_K": -130, "model_keeps_the_order": true, "magnon_bandwidth_meV": 556, "fastest_magnon_speed_km_per_s": 170, "slowest_magnon_speed_km_per_s": 56, "mean_spins_with_what_they_induce_μB": {"Co1": 0.5, "Co2": 0.51}, "chief_couplings": [{"pair": "Co1–Co2", "distance_Å": 2.65, "neighbours": 2, "spins": "opposed", "J_meV": -5.9}, {"pair": "Co1–Co2", "distance_Å": 2.86, "neighbours": 1, "spins": "parallel", "J_meV": 15.2}, {"pair": "Co1–Co2", "distance_Å": 3.36, "neighbours": 1, "spins": "parallel", "J_meV": 22.5}, {"pair": "Co1–Co2", "distance_Å": 3.95, "neighbours": 2, "spins": "opposed", "J_meV": -8.9}, {"pair": "Co1–Co1", "distance_Å": 3.89, "neighbours": 2, "spins": "opposed", "J_meV": -6.5}, {"pair": "Co1–Co1", "distance_Å": 6.22, "neighbours": 2, "spins": "parallel", "J_meV": 6.2}, {"pair": "Co2–Co2", "distance_Å": 3.91, "neighbours": 2, "spins": "opposed", "J_meV": -7.9}, {"pair": "Co2–Co2", "distance_Å": 3.97, "neighbours": 2, "spins": "opposed", "J_meV": -6.8}]}, "structure": {"cell": {"a": 4.988, "b": 4.065, "c": 6.218, "beta": 105.11}, "sites": [["Zr", "2e", 0.2188, 0.25, 0.4347], ["Ta", "2e", 0.2203, 0.25, 0.9392], ["Co", "2e", 0.6696, 0.25, 0.2677], ["Co", "2e", 0.6832, 0.25, 0.8104]], "relaxed_in": "r²SCAN", "starting_structure": "a calculated one from the Alexandria database"}, "ground_state": {"method": "r²SCAN", "program": "dft", "energy_above_hull_meV_per_atom": 85, "magnetic_order": "antiferromagnetic"}, "notes_on_the_results": {"notes": ["The state that began with all its spins parallel has moments of quite other sizes, and lies 28 meV per spin above this order in r²SCAN, which is far less than in the model. So its spins don't follow the model, and none of these values can be relied on.", "In this calculation it is a metal. The moment on Ta (0.15 μB) counts as induced, and not as a spin. Induced moments are by Hirshfeld's partitioning.", "All of one atom's couplings add up to: Co1 +95.3, Co2 +101 meV. In such a sum each counts as positive where it favours this order. The model fades them out between 12 and 24 Å, and each sum is of the faded ones, though the chief couplings are given whole. In the model, parallel spins lie 66 meV per spin above this order, with the structure held.", "In the model this order is stable against every small turn, so no spiral, canting or other order lies lower.", "Moments this small change their size as they turn, which the model leaves out, so the temperatures may be wrong by a factor of two or more.", "The magnons are from linear spin-wave theory without anisotropy. The higher magnons would be broadened by the electrons' spin flips. The model holds these small moments at a fixed size, so its magnons may be far off.", "The response is on a k-mesh of 704 points, with a smearing of 0.1 eV.", "A metal's distant couplings converge slowly. In our test on 142 metals of up to 16 atoms, by the force theorem, a k-mesh 1.5 times as fine, with the couplings faded out by 36 Å, changed the mean-field temperature by a median 1%. It changed those stiffnesses and magnon speeds that we would give as values by a median 3%, and one in ten by over 14%, and it reversed the order's stability against small turns in 9 of the metals."]}, "run_times": {"this_property": ["r²SCAN single point (8 atoms, 120 k-points, spin-polarised, light settings): 49 s on 4 vCPUs (Intel Xeon).", "r²SCAN single point with exchange couplings (8 atoms, 704 k-points, spin-polarised): 22 min on 16 vCPUs (Intel Xeon).", "UppASD, classical Heisenberg Monte Carlo temperature scan with the model's ground state and spin waves (4 spins and 3,806 couplings per cell, supercells of some thousands of spins): 6.9 min on 4 vCPUs (AMD EPYC).", "Together these used 6.3 vCPU-hours."]}}